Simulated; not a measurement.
{"formula": "Ba2V2O7", "space_group": "P-1", "property": "phonon spectrum", "method": {"name": "harmonic phonons by finite displacements in r²SCAN", "program": "The DFT code for the forces and phonopy 4.13 for the interpolation, with our own scripts for the force constants and sums", "known_error": "In our tests of r²SCAN on insulators without moments, the highest optical frequency at Γ, without any longitudinal shift, was typically 1.3% from the measured one (91 crystals) and the entropy at 298 K 1.2% (62), with nine in ten within about 6 and 4%, but one soft polar mode was 30% too low."}, "notes": ["The force constants are from frozen waves at 8 distinct wavevectors, on a superlattice that is at least 14 Å across.", "The LO–TO splitting is from Born charges and ε∞ found by perturbation theory with r²SCAN.", "The optical frequencies at Γ are without the shift of the longitudinal modes.", "The sums over the modes are given whether or not the crystal survives to each temperature, and leave out anharmonicity and thermal expansion.", "An instability between the calculated wavevectors could be missed, as could a weak one to a uniform strain.", "The Debye temperature is that of a Debye spectrum with the same mean frequency, and can lie far from the usual one, which rests on the sound waves.", "The dispersion's lines are in the reciprocal axes of the conventional cell, and run from Γ up to the wave that doubles the primitive cell. A point with * is interpolated, which is least sure for the lowest branches, and can make a real mode imaginary. At ζ = 0 the longitudinal modes have their shift for that direction. Only the lowest and the highest modes are listed, and … stands for the rest.", "Wavevectors q are in the reciprocal axes of the conventional cell.", "The remaining notes are on the crystal's structure and ground state.", "In our tests on thirteen oxides of pentavalent V, the gap in r²SCAN was from 13% narrower than the measured one to 30% wider, and more often wider."], "caution": "The crystal's structure or ground state is in some doubt; see the notes after the results.", "values": {"has_imaginary_modes": false, "highest_frequency_cm-1": 954, "optical_frequencies_at_gamma_cm-1": [38, 40, 47, 49, 53, 56, 58, 58, 64, 66, 68, 73, 78, 79, 82, 88, 90, 96, 99, 102, 105, 108, 108, 111, 115, 117, 121, 122, 123, 125, 130, 130, 136, 139, 140, 142, 143, 144, 147, 149, 157, 165, 165, 169, 171, 172, 177, 179, 180, 181, 182, 185, 188, 188, 193, 198, 199, 228, 231, 242, 243, 247, 248, 253, 257, 260, 264, 266, 276, 327, 328, 335, 339, 343, 344, 353, 353, 362, 368, 369, 376, 376, 377, 378, 382, 383, 385, 387, 393, 396, 396, 397, 398, 407, 408, 411, 414, 578, 581, 581, 584, 725, 727, 732, 761, 821, 823, 828, 838, 842, 848, 854, 858, 861, 864, 870, 871, 881, 881, 890, 893, 894, 898, 898, 910, 913, 917, 917, 935], "highest_longitudinal_frequency_at_gamma_cm-1": 954, "frequencies_at_zone_boundary_cm-1": {"q = (0, 0, 1/2)": [23, 24, 24, 30, 43, 46, 56, 56, 60, 61, 62, 66, 66, 67, 68, 75, 76, 83, 84, 89, 92, 95, 98, 98, 109, 109, 113, 118, 120, 121, 123, 125, 128, 130, 134, 138, 139, 139, 142, 143, 146, 148, 157, 159, 163, 166, 169, 171, 177, 178, 180, 180, 182, 185, 186, 188, 194, 196, 198, 205, 230, 231, 242, 245, 246, 250, 254, 255, 262, 262, 268, 275, 327, 328, 335, 339, 342, 346, 352, 354, 364, 366, 372, 373, 378, 378, 379, 380, 384, 385, 390, 393, 395, 398, 398, 402, 404, 408, 413, 414, 578, 580, 581, 585, 724, 732, 759, 763, 824, 824, 839, 839, 841, 849, 854, 860, 861, 865, 871, 879, 884, 889, 891, 894, 895, 897, 907, 908, 913, 917, 936, 939], "q = (1/2, 0, 0)": [28, 32, 42, 47, 48, 55, 60, 63, 64, 65, 73, 74, 77, 80, 82, 84, 86, 91, 95, 96, 98, 98, 105, 106, 109, 113, 117, 118, 119, 120, 124, 126, 128, 131, 132, 133, 135, 138, 141, 143, 144, 147, 149, 153, 154, 166, 168, 170, 172, 173, 177, 180, 180, 184, 185, 191, 193, 198, 200, 204, 228, 230, 242, 242, 245, 250, 251, 259, 264, 264, 271, 272, 330, 331, 337, 337, 339, 350, 352, 355, 364, 366, 368, 370, 373, 375, 379, 379, 383, 387, 388, 389, 394, 396, 397, 400, 403, 405, 412, 415, 576, 581, 582, 587, 725, 729, 742, 750, 827, 828, 832, 835, 847, 852, 859, 859, 866, 867, 871, 878, 882, 882, 891, 897, 899, 901, 908, 909, 918, 926, 934, 936], "q = (0, 1/2, 0)": [30, 36, 46, 46, 48, 56, 59, 60, 62, 63, 69, 70, 72, 79, 83, 84, 87, 89, 91, 92, 97, 100, 101, 102, 108, 109, 110, 115, 116, 117, 123, 124, 126, 130, 130, 135, 140, 141, 142, 144, 147, 151, 154, 159, 161, 163, 167, 167, 171, 176, 176, 178, 182, 184, 187, 189, 191, 194, 196, 202, 228, 229, 242, 245, 247, 251, 252, 256, 263, 266, 270, 274, 325, 327, 337, 341, 343, 346, 351, 357, 366, 368, 371, 372, 374, 375, 378, 379, 380, 385, 389, 391, 393, 396, 399, 402, 403, 404, 409, 417, 575, 581, 584, 586, 725, 725, 743, 757, 824, 829, 836, 840, 842, 845, 854, 856, 864, 864, 875, 877, 878, 888, 891, 895, 896, 897, 905, 913, 916, 923, 936, 947], "q = (1/2, 0, 1/2)": [34, 36, 43, 47, 52, 57, 62, 62, 66, 68, 69, 70, 79, 80, 83, 85, 87, 88, 92, 92, 95, 100, 100, 101, 110, 111, 117, 119, 122, 123, 125, 125, 128, 131, 132, 134, 137, 138, 138, 141, 141, 149, 150, 153, 160, 164, 169, 170, 172, 175, 176, 179, 183, 184, 187, 189, 196, 196, 202, 202, 230, 230, 242, 243, 246, 247, 252, 257, 263, 264, 270, 271, 331, 332, 334, 338, 341, 346, 353, 355, 363, 367, 367, 370, 374, 376, 378, 382, 383, 386, 387, 390, 392, 396, 398, 398, 405, 407, 411, 414, 576, 581, 581, 588, 727, 734, 742, 747, 826, 827, 833, 839, 842, 851, 855, 859, 867, 868, 875, 876, 884, 885, 890, 897, 898, 900, 902, 913, 918, 926, 930, 940], "q = (0, 1/2, 1/2)": [36, 42, 43, 48, 51, 52, 58, 61, 65, 68, 69, 71, 73, 77, 78, 80, 87, 87, 89, 90, 92, 96, 96, 102, 108, 108, 114, 117, 122, 122, 125, 125, 128, 132, 133, 133, 140, 141, 142, 145, 146, 150, 152, 159, 161, 162, 165, 167, 172, 174, 177, 179, 183, 183, 186, 190, 193, 193, 197, 200, 227, 227, 243, 244, 245, 250, 253, 258, 264, 267, 268, 275, 324, 329, 336, 341, 342, 346, 351, 357, 367, 369, 370, 372, 376, 377, 378, 378, 380, 383, 391, 392, 393, 394, 400, 402, 403, 404, 409, 415, 575, 582, 583, 586, 729, 729, 741, 754, 823, 832, 832, 837, 846, 847, 853, 858, 864, 867, 876, 876, 879, 883, 892, 895, 896, 899, 903, 914, 915, 920, 933, 950], "q = (1/2, 1/2, 1/2)": [51, 55, 57, 63, 65, 67, 67, 69, 70, 70, 75, 76, 78, 83, 83, 84, 88, 89, 92, 96, 99, 101, 104, 106, 108, 109, 115, 117, 119, 119, 122, 122, 125, 127, 134, 134, 136, 136, 140, 145, 146, 147, 151, 152, 158, 160, 165, 167, 170, 171, 178, 180, 180, 183, 190, 192, 195, 198, 200, 202, 226, 230, 244, 244, 247, 248, 253, 256, 264, 264, 270, 273, 328, 330, 331, 333, 341, 346, 354, 357, 368, 369, 370, 371, 376, 378, 381, 381, 382, 385, 386, 388, 392, 393, 397, 400, 401, 402, 411, 415, 575, 577, 583, 587, 727, 728, 741, 744, 825, 826, 830, 835, 838, 845, 858, 862, 863, 871, 876, 882, 884, 888, 891, 896, 898, 904, 904, 910, 916, 928, 937, 941], "q = (1/2, 1/2, 0)": [52, 56, 61, 62, 66, 68, 69, 70, 71, 73, 73, 75, 77, 82, 82, 86, 90, 91, 95, 95, 96, 99, 101, 102, 107, 110, 116, 116, 121, 121, 121, 123, 125, 126, 127, 132, 135, 135, 142, 142, 149, 150, 152, 153, 162, 162, 163, 167, 168, 173, 178, 179, 182, 184, 189, 190, 192, 199, 204, 204, 226, 231, 243, 244, 247, 248, 250, 255, 264, 264, 270, 276, 328, 329, 331, 335, 339, 348, 352, 357, 368, 368, 370, 374, 376, 378, 378, 380, 383, 385, 386, 389, 392, 393, 398, 399, 401, 404, 410, 415, 575, 578, 583, 587, 728, 735, 735, 743, 824, 828, 828, 835, 839, 852, 852, 859, 865, 866, 874, 879, 887, 887, 893, 895, 898, 903, 909, 912, 924, 927, 930, 941]}, "dispersion_cm-1": {"(ζ, 0, 0)": {"ζ = 0": [0, 0, 0, 38, 40, 47, 49, 53, 57, 58, 60, 64, 66, 68, 73, 78, 79, "…", 913, 917, 917, 931, 945], "ζ = 1/4*": [15, 21, 39, 45, 48, 51, 55, 58, 61, 64, 67, 70, 71, 73, 76, "…", 911, 917, 921, 930, 942], "ζ = 1/2": [28, 32, 42, 47, 48, 55, 60, 63, 64, 65, 73, 74, 77, 80, 83, "…", 909, 918, 926, 934, 936]}, "(0, ζ, 0)": {"ζ = 0": [0, 0, 0, 38, 41, 47, 49, 53, 56, 58, 58, 64, 66, 68, 73, 78, 81, "…", 913, 913, 917, 926, 952], "ζ = 1/4*": [14, 24, 42, 46, 47, 52, 54, 58, 58, 61, 63, 66, 69, 70, 75, "…", 914, 915, 924, 927, 950], "ζ = 1/2": [30, 36, 46, 46, 48, 56, 59, 60, 62, 63, 69, 70, 72, 79, 83, "…", 913, 916, 923, 936, 947]}, "(0, 0, ζ)": {"ζ = 0": [0, 0, 0, 38, 40, 48, 49, 53, 56, 58, 58, 64, 66, 68, 73, 78, 79, "…", 910, 913, 917, 935, 939], "ζ = 1/4*": [12, 14, 32, 34, 38, 42, 49, 55, 58, 59, 61, 62, 66, 70, 73, "…", 909, 913, 917, 935, 939], "ζ = 1/2": [23, 24, 24, 30, 43, 45, 56, 56, 60, 61, 62, 66, 66, 67, 68, "…", 908, 913, 917, 936, 939]}}, "density_of_states": {"bin_width_cm-1": 50, "percent_of_modes": [3, 14, 15, 13, 5, 5, 5, 13, 4, 0, 0, 3, 0, 0, 2, 1, 4, 9, 5, 0]}, "mean_frequency_cm-1": 357, "mean_frequency_by_element_cm-1": {"Ba": 95, "V": 415, "O": 415}, "debye_temperature_of_the_mean_frequency_K": 685, "widest_gap_cm-1": 158, "branch_groups": [{"branches": 60, "range_cm-1": [0, 214], "kinetic_energy_percent": {"O": 43, "Ba": 39, "V": 17}}, {"branches": 2, "range_cm-1": [225, 233], "kinetic_energy_percent": {"O": 83, "V": 14}}, {"branches": 10, "range_cm-1": [241, 276], "kinetic_energy_percent": {"O": 83, "V": 15}}, {"branches": 28, "range_cm-1": [324, 417], "kinetic_energy_percent": {"O": 88, "V": 12}}, {"branches": 4, "range_cm-1": [575, 588], "kinetic_energy_percent": {"O": 61, "V": 39}}, {"branches": 4, "range_cm-1": [724, 779], "kinetic_energy_percent": {"O": 73, "V": 27}}, {"branches": 24, "range_cm-1": [821, 954], "kinetic_energy_percent": {"O": 75, "V": 25}}], "zero_point_energy_meV_per_atom": 66.4, "vibrational_free_energy_meV_per_atom": {"50 K": 66, "100 K": 63, "200 K": 50, "298 K": 29, "600 K": -72, "1000 K": -260}, "vibrational_entropy_J_per_K_mol_atoms": {"50 K": 2.8, "100 K": 8.0, "200 K": 17.2, "298 K": 24.1, "600 K": 38.9, "1000 K": 50.9}, "isochoric_heat_capacity_J_per_K_mol_atoms": {"50 K": 5.1, "100 K": 10.3, "200 K": 15.9, "298 K": 19.0, "600 K": 22.8, "1000 K": 24.1}, "isochoric_specific_heat_at_298_K_J_per_g_K": 0.427, "mean_on_site_force_constant_N_per_m": {"Ba": 91, "V": 812, "O": 236}, "rms_displacement_along_one_axis_at_298_K_Å": {"Ba": 0.106, "V": 0.092, "O": 0.121}, "rms_displacement_along_one_axis_at_0_K_Å": {"Ba": 0.04, "V": 0.041, "O": 0.066}, "rms_displacement_by_axis_at_298_K_Å": {"Ba": {"a": 0.107, "b": 0.113, "c": 0.097}, "V": {"a": 0.095, "b": 0.093, "c": 0.087}, "O": {"a": 0.124, "b": 0.123, "c": 0.115}}}, "structure": {"cell": {"a": 7.336, "b": 7.344, "c": 13.572, "alpha": 80.76, "beta": 87.63, "gamma": 89.63}, "sites": [["Ba", "2i", 0.0862, 0.3308, 0.1575], ["Ba", "2i", 0.2289, 0.741, 0.3449], ["Ba", "2i", 0.3304, 0.2844, 0.8581], ["Ba", "2i", 0.3605, 0.8702, 0.6417], ["V", "2i", 0.1575, 0.8092, 0.0841], ["V", "2i", 0.1719, 0.1961, 0.4134], ["V", "2i", 0.2301, 0.401, 0.6035], ["V", "2i", 0.4331, 0.8027, 0.8943], ["O", "2i", 0.0049, 0.3233, 0.9541], ["O", "2i", 0.0076, 0.1195, 0.3478], ["O", "2i", 0.0563, 0.9516, 0.1535], ["O", "2i", 0.091, 0.2854, 0.5248], ["O", "2i", 0.0937, 0.4421, 0.7008], ["O", "2i", 0.2911, 0.6627, 0.1585], ["O", "2i", 0.2951, 0.3525, 0.3357], ["O", "2i", 0.2977, 0.9229, 0.9782], ["O", "2i", 0.2992, 0.6676, 0.8362], ["O", "2i", 0.3145, 0.0166, 0.4474], ["O", "2i", 0.3133, 0.5977, 0.5392], ["O", "2i", 0.3974, 0.2601, 0.6536], ["O", "2i", 0.3973, 0.3172, 0.0476], ["O", "2i", 0.4801, 0.033, 0.1957]], "relaxed_in": "r²SCAN", "starting_structure": "a calculated one from the Materials Project"}, "ground_state": {"method": "r²SCAN", "program": "dft", "energy_above_hull_meV_per_atom": 0, "magnetic_order": "none"}, "notes_on_the_results": {"notes": ["The zone's boundary is listed only where a wave doubles the cell. The softest mode there has 58% of its kinetic energy on Ba, 22% on O and 20% on V, and moves the atoms mostly along a.", "The remaining notes are on the crystal's structure and ground state.", "Learned potentials relaxed some other structures of this formula and put them higher, and DFT didn't calculate them, so one may still be lower."]}, "run_times": {"this_property": ["r²SCAN single point, 595 runs: from 21 s (44 atoms, 32 k-points) to 1.9 min (88 atoms, 16 k-points) on 16 vCPUs (AMD EPYC), summing to 9.8 h.", "r²SCAN DFPT permittivity and Born charges with their ground state (44 atoms, 18 k-points, further k-points of its own for the field's response): 51 s on 16 vCPUs (AMD EPYC).", "phonopy, phonon spectrum and thermal properties from given force constants (44 atoms): 19 s on 4 vCPUs (AMD EPYC).", "phonopy, phonon density of states from given force constants (44 atoms): 6 s on 4 vCPUs (AMD EPYC).", "phonopy, phonon dispersion from given force constants (44 atoms): 2 s on 4 vCPUs (AMD EPYC).", "Together these used 158 vCPU-hours."]}}